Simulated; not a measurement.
{"formula": "ScOI", "space_group": "C2/m", "property": "surface energy and band edges", "of": {"face": "(1 0 0)", "termination": "I, with I at 0.36 Å and 2 Sc at 2.26 Å beneath it as cut"}, "method": {"name": "r²SCAN+rVV10 on a slab, with HSE06 for the band edges that are marked so", "program": "dft", "known_error": "In our tests on ten faces, ionisation energies were on average 0.4 eV off in HSE06 and 0.8 in r²SCAN, and up to 1.1 and 1.7 too low (MgO), and seven faces' affinities 0.3 and 0.4 eV off on average, and up to 0.9 and 1.2; the surface energy is untested."}, "notes": ["Layers, chains or molecules can stay where the learned potential left them, with forces under the limit, so the outer atoms' moves are unsure.", "The cut breaks no bond between nearest neighbours.", "The slab is bare and stoichiometric. A learned potential (PET-OMat) chose its cut and starting positions, from which r²SCAN+rVV10 relaxed it, with its middle held. A reconstruction may have been missed.", "The remaining notes are on the crystal's structure and ground state.", "The gap in r²SCAN+rVV10 is typically 20 to 30% too narrow, by our tests.", "With spin–orbit coupling a gap in r²SCAN+rVV10 is usually too narrow, so it needn't be nearer the real one than the gap without."], "caution": "The crystal's structure or ground state is in some doubt; see the notes after the results.", "values": {"surface_energy_J_per_m2": 0.12, "cleavage_energy_meV_per_A2": 14.5, "ionisation_energy_eV": 6.03, "electron_affinity_eV": 3.73, "ionisation_energy_hse06_eV": 6.34, "electron_affinity_hse06_eV": 3.25, "gap_at_face_eV": 2.31, "tensile_surface_stress_averaged_over_directions_N_per_m": 0.0, "outer_atoms_move_out_from_slab_middle_A": {"I": 0.01}}, "structure": {"cell": {"a": 19.325, "b": 3.853, "c": 7.195, "beta": 93.51}, "sites": [["Sc", "4i", 0.1998, 0, 0.1174], ["Sc", "4i", 0.2012, 0, 0.616], ["O", "4i", 0.2553, 0, 0.372], ["O", "4i", 0.2555, 0, 0.8799], ["I", "4i", 0.0834, 0, 0.8436], ["I", "4i", 0.3978, 0, 0.6489]], "relaxed_in": "r²SCAN+rVV10", "starting_structure": "a calculated one from the Materials Project", "slab": {"atoms": 36, "thickness_A": 28.9, "surface_cell": {"a": 3.85, "b": 7.2, "gamma": 90.0}}}, "ground_state": {"method": "r²SCAN+rVV10", "program": "dft", "energy_above_hull_meV_per_atom": 0, "magnetic_order": "none"}, "notes_on_the_results": {"notes": ["The values leave out spin–orbit coupling, which takes the crystal's gap from 2.31 to 2.17 eV, and can move both band edges.", "The remaining notes are on the crystal's structure and ground state.", "Learned potentials relaxed some other structures of this formula and put them higher, and DFT didn't calculate them, so one may still be lower."]}, "run_times": {"this_property": ["The learned potential PET-OMat, first guess at the structure, which DFT may not use (12 atoms): 8 s on 4 vCPUs (Intel Xeon).", "The learned potential PET-OMat, screening and relaxations of candidate slabs (at most 128 atoms, 14 faces): 6.3 min on 16 vCPUs (AMD EPYC).", "r²SCAN+rVV10 relaxation in a fixed cell, 2 runs (15 k-points, cell with vacuum): 15 s (24 atoms, 4 steps) and 16 s (36 atoms, 2 steps) on 16 vCPUs (AMD EPYC).", "r²SCAN+rVV10 single point, 2 runs (18 k-points, cell with vacuum): 10 s (24 atoms) and 12 s (36 atoms) on 16 vCPUs (AMD EPYC).", "r²SCAN+rVV10 single point, 2 runs: 15 s (12 atoms, 54 k-points) and 22 s (24 atoms, 8 k-points, cell with vacuum) on 4 vCPUs (AMD EPYC).", "r²SCAN+rVV10 single point with band energies (36 atoms, 18 k-points, bands at 26 k-points, cell with vacuum): 26 s on 16 vCPUs (AMD EPYC).", "r²SCAN+rVV10 single point with band energies, 2 runs (12 atoms, 36 k-points, bands at 1 k-point): 10 s each on 4 vCPUs (AMD EPYC).", "HSE06 single point with band energies (12 atoms, 36 k-points, bands at 2 k-points): 40 s on 16 vCPUs (AMD EPYC).", "HSE06 single point (24 atoms, 8 k-points, cell with vacuum): 43 s on 16 vCPUs (AMD EPYC).", "Together these used 2.5 vCPU-hours."]}}